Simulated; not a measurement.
{"formula": "Ti6N5", "space_group": "C2/m", "property": "relaxed structure and formation energy", "method": {"name": "r²SCAN", "program": "dft", "known_error": "On compounds other than oxides and halides in our tests, it missed measured formation enthalpies by 0.06 eV per atom and volumes by 1.6% on average. Its competing phases and elements may have used any of our builds. Put on one zero, their energies agreed within 0.13 meV per atom in nine of ten, but about one magnetic run in fifty ended in another state."}, "notes": ["A learned potential took the relaxation's first steps, and DFT finished it. No distortion of lower symmetry was looked for, except any that an order of spins or orbitals brings, so the crystal may be unstable against one.", "The hull is built from a list of measured and predicted phases of these elements, in the same method. Most of those were relaxed by a learned potential and then loosely by DFT, which in a few left the potential's cell as it was.", "In our tests the cohesive energies of 22 transition metals missed by 0.4 eV per atom on average, and a compound carries its elements' errors in proportion.", "The states at the Fermi level are averaged over about 0.1 eV.", "A label such as Ti1 counts that element's sites, in the structure's order.", "The formation energy is relative to ω-Ti (lower in r²SCAN than its usual form) and N₂ molecules.", "Our list of phases has no other structure of this formula, so none was compared."], "values": {"formation_energy_eV_per_atom": -1.854, "energy_above_hull_meV_per_atom": 0, "cohesive_energy_eV_per_atom": 6.59, "band_gap_eV": 0.0, "states_at_fermi_level_per_eV_per_atom": 0.45, "unenhanced_sommerfeld_coefficient_mJ_per_K2_per_mol_of_atoms": 1.05, "density_g_per_cm3": 5.23, "volume_Å3_per_atom": 10.31, "magnetic_order": "none", "dimensions_of_bonding": 3, "is_polar": false, "nearest_neighbours_Å": {"Ti–N": 2.01}, "neighbours": {"Ti1": "5 N (1 at 2.01 and 4 at 2.11 Å) and 12 Ti at 2.92 to 3.13 Å", "Ti2": "5 N (1 at 2.04, 2 at 2.10 and 2 at 2.14 Å) and 12 Ti at 2.92 to 3.13 Å", "N1": "6 Ti (2 at 2.01 and 4 at 2.14 Å)", "N2": "6 Ti (2 at 2.04, 2 at 2.11 and 2 at 2.14 Å)", "N3": "6 Ti (4 at 2.10 and 2 at 2.11 Å)"}, "lowest_mixture_of_other_formulas": [{"formula": "Ti4N3", "space_group": "Cmmm", "share_of_atoms": 0.636, "formation_energy_eV_per_atom": -1.755, "structure_is_from": "Alexandria"}, {"formula": "TiN", "space_group": "Fm-3m", "share_of_atoms": 0.364, "formation_energy_eV_per_atom": -1.943, "structure_is_from": "the Materials Project"}], "energy_above_that_mixture_meV_per_atom": -31}, "structure": {"cell": {"a": 5.183, "b": 8.963, "c": 5.183, "beta": 109.57}, "sites": [["Ti", "4i", 0.2375, 0, 0.7619], ["Ti", "8j", 0.2418, 0.1747, 0.2465], ["N", "2a", 0, 0, 0], ["N", "4g", 0, 0.3343, 0], ["N", "4h", 0, 0.1655, 0.5]], "relaxed_in": "r²SCAN", "before_relaxation": {"source": "a calculated one, made by putting other elements into a structure from the Materials Project or the Crystallography Open Database and relaxing it with the learned potential PET-OMat", "space_group": "C2/m", "cell": {"a": 5.216, "b": 9.016, "c": 5.206, "beta": 109.67}, "sites": [["Ti", "4i", 0.2384, 0, 0.7637], ["Ti", "8j", 0.2396, 0.1753, 0.2466], ["N", "2a", 0, 0, 0], ["N", "4g", 0, 0.3342, 0], ["N", "4h", 0, 0.1657, 0.5]]}}, "notes_on_the_results": {"notes": ["Through its 5 N, each Ti shares edges with 8 Ti, and corners with 9 Ti (Ti–N–Ti 94 to 180°).", "The relaxed crystal is itself among the listed phases, one from Alexandria.", "No lower state came from starting with parallel spins."]}, "run_times": {"relaxation_and_ground_state": ["The learned potential PET-MAD, first guess at the structure, which DFT may not use (11 atoms): 13 s on 4 vCPUs (Intel Xeon).", "r²SCAN single point, 5 runs (11 atoms): from 7 s (100 k-points, spin-polarised) to 20 s (768 k-points) on 4 vCPUs, summing to 63 s.", "r²SCAN relaxation (11 atoms, 7×7×7 k-mesh, 6 steps): 28 s on 4 vCPUs (Intel Xeon 6975P-C).", "r²SCAN single point with band energies (11 atoms, 448 k-points, bands at 583 k-points): 27 s on 4 vCPUs (AMD EPYC 9R45).", "Together these used 8.7 vCPU-minutes."]}}